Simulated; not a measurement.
{"formula": "Ba4SnTe5", "space_group": "I4/mmm", "property": "orbital make-up of the electronic states", "method": {"name": "r²SCAN+rVV10, with Löwdin's projections of the states", "program": "our DFT code", "known_error": "In our tests on 61 crystals, our DFT code and VASP agreed within 0.05 eV on a centre and 1 point on a share nine times in ten, but another choice of orbitals often changes a share by 10 to 60% of itself, and typically moves a centre by 0.1 eV, or by 0.3 for an early metal's d and 0.7 for a metal's p."}, "notes": ["Our DFT code projects the states on free atoms' orbitals, made orthogonal by Löwdin's method, and our own script averages over energy, so counts and shares are approximate.", "A shell's centre is the mean energy of the middle 80% of its filled states, over all its element's atoms, and its marks are the means around their 10% and 90% points. Its count includes its share of the bonds, so a formally empty shell has one too.", "Energies are from the valence-band top, and states are counted down to −17 eV. A shell may have gaps between its marks, so its centre is a mean and needn't be a level. Weight in a distant band can pull a mark far out, and the centre too.", "The shares of the highest filled and the lowest empty state are means over any states that are degenerate with them. Those within 0.3 eV can differ, since a flatter band nearby can outweigh that state.", "The rest of the states lies in shells that aren't named, such as most elements' outer s, or in no orbital, as between the atoms. Most metals' empty p shells aren't projected on, so their neighbours' counts and shares take in part of that weight.", "The empty d shell of Ba is projected on for the shares, and not for the counts.", "The d shell of Ba is wide enough to take in part of the neighbours' states, so its weight in the filled states can be too high.", "These states are calculated without spin–orbit coupling, which would split Ba 5p, Sn 5p and Te 5p.", "The remaining notes are on the crystal's structure and ground state.", "Without spin–orbit coupling, a narrow gap in r²SCAN+rVV10 of a compound of Sb, Te, Hg or Tl can be too wide as well as too narrow.", "With spin–orbit coupling a gap in r²SCAN+rVV10 is usually too narrow, so it needn't be nearer the real one than the gap without."], "values": {"filled_shells": {"Ba 5p": {"electrons_per_atom": 6.0, "centre_eV": -12.84, "lower_mark_eV": -13.1, "upper_mark_eV": -12.3}, "Sn 5s": {"electrons_per_atom": 1.9, "centre_eV": -5.84, "lower_mark_eV": -7.5, "upper_mark_eV": -1.2}, "Sn 5p": {"electrons_per_atom": 1.8, "centre_eV": null, "lower_mark_eV": null, "upper_mark_eV": -1.1}, "Te 5s": {"electrons_per_atom": 1.8, "centre_eV": -9.79, "lower_mark_eV": -10.9, "upper_mark_eV": -9.4}, "Te 5p": {"electrons_per_atom": 5.2, "centre_eV": -1.38, "lower_mark_eV": -2.4, "upper_mark_eV": -0.7}}, "shares_within_0.3_eV_of_the_valence_band_top_percent": {"Te 5p": 63, "Sn 5s": 19, "Ba 5d": 11, "Sn 5p": 5, "the rest": 1}, "shares_within_0.3_eV_of_the_conduction_band_bottom_percent": {"Sn 5p": 80, "Te 5s": 8, "Te 5p": 8, "Ba 5d": 1, "Sn 5s": 1, "the rest": 3}, "shares_of_the_highest_filled_state_percent": {"Te 5p": 63, "Sn 5s": 24, "Ba 5d": 11, "the rest": 1}, "shares_of_the_lowest_empty_state_percent": {"Sn 5p": 83, "Te 5s": 10, "Te 5p": 3, "Ba 5d": 1, "the rest": 3}}, "structure": {"cell": {"a": 4.884, "c": 34.498}, "sites": [["Ba", "4e", 0, 0, 0.1985], ["Ba", "4e", 0, 0, 0.4023], ["Sn", "2a", 0, 0, 0], ["Te", "2b", 0, 0, 0.5], ["Te", "4e", 0, 0, 0.0953], ["Te", "4e", 0, 0, 0.3003]], "relaxed_in": "r²SCAN+rVV10", "starting_structure": "a calculated one from the Alexandria database"}, "ground_state": {"method": "r²SCAN+rVV10", "program": "our DFT code", "energy_above_hull_meV_per_atom": 48, "magnetic_order": "none"}, "notes_on_the_results": {"notes": ["Part of Sn 5p lies far down, among the s bands, which pull its lower mark down to −7.4 eV, and can pull its centre too, which comes out at −2.40 eV, so neither is given as a value.", "The highest energy at which Ba 5p holds most of the states is −12.63 eV, and the next band begins 2.10 eV above that.", "The remaining notes are on the crystal's structure and ground state.", "Another structure of this formula, one from Alexandria in space group I4, lies 14 meV per atom below the crystal."]}, "run_times": {"this_property": ["Our DFT code, r²SCAN+rVV10 single point with density of states, 2 runs (10 atoms, 5×5×5 k-mesh, 12×12×12 k-mesh for the density of states): 37 to 41 s each on 16 vCPUs (AMD EPYC).", "Of these, the runs added for the analysis of the shells (methods run: r²SCAN+rVV10) used 9.9 vCPU-minutes.", "Of these, the runs added for the analysis of the band edges (methods run: r²SCAN+rVV10) used 11 vCPU-minutes.", "A calculation may also rest on runs that weren't added for it."]}}